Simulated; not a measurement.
{"formula": "TiGeO4", "space_group": "Cmmm", "property": "point defect", "of": {"defect": "Sb on Ge's site"}, "method": {"name": "HSE06 supercell at one k-point, with the atoms held where r²SCAN left them after a search in PBEsol, and corrected for its size", "program": "VASP 6.6.1, with our DFT code for the band gap and the permittivities, and pydefect 0.10.1 for the correction", "known_error": "Twenty donors' levels were 0.13 eV from measured ones on average, but the eight deeper than 0.1 eV were 0.3 off and the worst 1.2."}, "notes": ["Charges from +1 to −1 were calculated, in a supercell of 78 atoms whose images lie 9.5 Å apart. There, at one mean-value k-point, away from Γ, VASP relaxed ten defect structures with PBEsol, and then, with r²SCAN, the best at each charge that the defect held. A relaxation stops, often at its first step in the second functional, once it is predicted to gain under 4 meV more in the first or 8 meV in the second, and that gain is counted. One that runs out of steps may have up to 50 meV left. The size correction (after Kumagai and Oba) uses a static permittivity of 23 to 109 by axis.", "Only the nearest neighbours are listed, so longer bonds may be left out.", "A shallow level's depth isn't the hybrid's own, since the model takes its mass and permittivity from the study in r²SCAN. In such a compound of Ti, HSE06's gap may be too wide as well as too narrow, and the levels' depths err with it.", "The remaining notes are on the crystal's structure and ground state.", "The gap in r²SCAN is typically 20 to 30% too narrow, by our tests."], "caution": "Some of these results are doubtful; see the notes after them.", "structure": {"cell": {"a": 6.384, "b": 6.42, "c": 2.894}, "sites": [["Ti", "2a", 0, 0, 0], ["Ge", "2c", 0.5, 0, 0.5], ["O", "4h", 0.2002, 0, 0.5], ["O", "4i", 0, 0.3098, 0]], "relaxed_in": "r²SCAN", "starting_structure": "a calculated one, made by putting other elements into a structure from the Materials Project or the Crystallography Open Database and relaxing it with the learned potential PET-OMat"}, "values": {"host_band_gap_eV": 2.9, "stable_charges": [1, 0], "further_charges_may_be_stable": true, "transition_levels": [{"charges": "+1/0", "above_valence_band_eV": 2.9, "below_conduction_band_eV": 0.0, "kind": "shallow donor"}]}, "ground_state": {"method": "r²SCAN", "program": "our DFT code", "energy_above_hull_meV_per_atom": 15, "magnetic_order": "none"}, "notes_on_the_results": {"notes": ["VASP then ran HSE06 on two of the defect's structures and on the perfect cell, with the atoms held. Those are the states that were stable in r²SCAN or might become so, and the hybrid hasn't tested any other charge. The valence-band top is the perfect cell's highest level, moved by r²SCAN's step from its k-point to the true top, and the gap of 2.9 eV is HSE06's by our DFT code.", "As the Fermi level rises through the gap, the defect's charge goes from +1 to 0. (+1/0) is shallow: no deeper state of its electron was found, and a hydrogen-like model with a calculated band mass of 0.64 free-electron masses binds it by under 0.01 eV. No negative state was found to be stable in the gap (but no starting structure put a second electron into the first one's distortion).", "Counting from the valence-band top, the study from r²SCAN's energies, in the same gap, has (+1/0) at 2.78 eV. That study's energy at a charge of 0 isn't plain r²SCAN's, whose self-interaction tends to spread a carrier. The trapped electron's energy is taken from its orbital, as calculated in the same structure without that carrier.", "At a charge of +1, it has 6 O at 1.97 Å, where Ge had 6 O at 1.90 Å.", "At a charge of −1 the extra electrons spread widely from each of the search's usual starting structures that settled in PBEsol, whose conduction band lies too low. So four distorted starting structures were relaxed again at a k-point where that band lies 0.31 eV higher. None gave a settled structure with those electrons localised in the gap. A DX centre isn't ruled out."]}, "run_times": {"this_property": ["Our DFT code, r²SCAN single point (6 atoms, 144 k-points): 5 s on 4 vCPUs (Intel Xeon 6975P-C).", "Our DFT code, HSE06 single point with band energies (6 atoms, 200 k-points, bands at 1 k-point): 20 s on 16 vCPUs (Intel Xeon).", "Our DFT code, r²SCAN single point with band energies (6 atoms, 432 k-points, bands at 4 k-points): 5 s on 4 vCPUs (AMD EPYC 9R45).", "Our DFT code, r²SCAN DFPT Γ-point phonons, permittivity and Born charges with their ground state (6 atoms, 252 k-points, further k-points of its own for the field's response): 43 s on 4 vCPUs (Intel Xeon 6975P-C).", "Our DFT code, r²SCAN DFPT Γ-point phonons with their ground state (6 atoms, 1,000 k-points): 91 s on 4 vCPUs (Intel Xeon Platinum 8488C).", "pydefect, finite-size charge corrections, 14 runs: 2 to 3 s each on 4 vCPUs, summing to 37 s.", "Its runs, timed or not, include those on the perfect crystal, and the semilocal search for the defect's structures."]}}